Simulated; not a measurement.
{"formula": "Hf3ZrCo2", "space_group": "Pmc2_1", "property": "plasma frequency and Fermi velocity", "method": {"name": "r²SCAN", "program": "The DFT code and BoltzTraP2 26.3.1", "known_error": "In our tests on 28 metals, its plasma frequencies missed the measured ones by 13% in the median and were mostly too high, most of all in the magnets Fe and FeSn, at 1.7 and 2.6 times the measured."}, "notes": ["BoltzTraP2 interpolated the bands from 168 irreducible k-points. The sums over the Fermi surface are at 300 K, without spin–orbit coupling. The plasma frequency is Drude's, unscreened. All electrons are taken to have one mean free path λ, which isn't calculated. Correlations that make electrons heavier are left out.", "The remaining notes are on the crystal's structure and ground state.", "r²SCAN puts the magnetic metals Cr, Fe and Co too low in energy beside many of their compounds, so one that has been made can seem unstable, most of all where that element is among its competing phases."], "values": {"plasma_frequency_eV": 2.95, "rms_fermi_velocity_1e5_m_per_s": 2.78, "resistivity_times_mean_free_path_1e-16_ohm_m2": 17.7, "lowest_plasma_frequency_eV": 2.23, "highest_plasma_frequency_eV": 3.4, "resistivity_times_mean_free_path_along_best_axis_1e-16_ohm_m2": 14.3, "resistivity_times_mean_free_path_along_worst_axis_1e-16_ohm_m2": 29.2}, "structure": {"cell": {"a": 4.387, "b": 7.799, "c": 6.338}, "sites": [["Hf", "2a", 0, 0.077, 0], ["Hf", "2a", 0, 0.335, 0.366], ["Hf", "2b", 0.5, 0.1629, 0.66], ["Zr", "2b", 0.5, 0.4191, 0.0251], ["Co", "2a", 0, 0.3328, 0.7658], ["Co", "2b", 0.5, 0.1633, 0.2591]], "relaxed_in": "r²SCAN", "starting_structure": "a calculated one from the Alexandria database"}, "ground_state": {"method": "r²SCAN", "program": "dft", "energy_above_hull_meV_per_atom": 68, "magnetic_order": "none"}, "notes_on_the_results": {"notes": ["The plasma frequency is 3.40 eV along c, 3.08 along a and 2.23 along b, with a root mean square of 2.95. On their own k-mesh, these sums have 0.77 states per eV and atom at the Fermi level.", "The resistivity times λ is 14.3 × 10⁻¹⁶ Ω m² along c, 15.4 along a and 29.2 along b, with a harmonic mean of 17.7."]}, "run_times": {"this_property": ["r²SCAN single point with band energies, 3 runs (12 atoms, 200 k-points): from 25 s (bands at 75 k-points) to 64 s (bands at 320 k-points) on 16 vCPUs (AMD EPYC), summing to 2.0 min.", "BoltzTraP2, band interpolation and Boltzmann transport, 2 runs (12 atoms, 8 bands): 3 s (75 irreducible k-points) and 3 s (168 irreducible k-points) on 4 vCPUs (AMD EPYC).", "Together these used 33 vCPU-minutes."]}}